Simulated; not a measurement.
{"formula": "Nb2MnRu", "space_group": "Fm-3m", "property": "relaxed structure and formation energy", "method": {"name": "r²SCAN", "program": "dft", "known_error": "On magnetic metals in our tests, it missed measured formation enthalpies by 0.08 eV per atom and volumes by 2% on average. Its competing phases and elements may have used any of our builds. Put on one zero, their energies agreed within 0.13 meV per atom in nine of ten, but about one magnetic run in fifty ended in another state."}, "notes": ["A learned potential took the relaxation's first steps, and DFT finished it. No distortion of lower symmetry was looked for, except any that an order of spins or orbitals brings, so the crystal may be unstable against one.", "The hull is built from a list of measured and predicted phases of these elements, in the same method. Most of those were relaxed by a learned potential and then loosely by DFT, which in a few left the potential's cell as it was.", "In our tests the cohesive energies of 22 transition metals missed by 0.4 eV per atom on average, and a compound carries its elements' errors in proportion.", "The states at the Fermi level are averaged over about 0.1 eV.", "The formation energy is relative to bcc Nb, antiferromagnetic δ-Mn (lower in r²SCAN than its usual form) and hcp Ru.", "Our list of phases has no other structure of this formula, so none was compared.", "r²SCAN can give a metal moments that are too large, or that the real one lacks, and can choose the wrong order."], "caution": "Some of these results are doubtful; see the notes after them.", "values": {"formation_energy_eV_per_atom": -0.094, "energy_above_hull_meV_per_atom": 121, "cohesive_energy_eV_per_atom": 5.69, "band_gap_eV": 0.0, "states_at_fermi_level_per_eV_per_atom": 0.82, "unenhanced_sommerfeld_coefficient_mJ_per_K2_per_mol_of_atoms": 1.93, "density_g_per_cm3": 9.32, "volume_Å3_per_atom": 15.23, "magnetic_order": "antiferromagnetic", "kind_of_order_is_decided_in_this_method": true, "net_moment_μB_per_formula_unit": 0.0, "dimensions_of_bonding": 3, "is_polar": false, "nearest_neighbours_Å": {"Nb–Mn": 2.7, "Nb–Ru": 2.7}, "neighbours": {"Nb": "4 Mn at 2.70 Å, 4 Ru at 2.70 Å and 6 Nb at 3.12 Å", "Mn": "8 Nb at 2.70 Å and 6 Ru at 3.12 Å", "Ru": "8 Nb at 2.70 Å and 6 Mn at 3.12 Å"}, "lowest_mixture_of_other_formulas": [{"formula": "Nb3Ru", "space_group": "P4/mmm", "share_of_atoms": 0.667, "formation_energy_eV_per_atom": -0.247, "structure_is_from": "OQMD"}, {"formula": "Mn3Ru", "space_group": "P4/mmm", "share_of_atoms": 0.333, "formation_energy_eV_per_atom": -0.151, "structure_is_from": "our own calculations"}], "energy_above_that_mixture_meV_per_atom": 121}, "structure": {"cell": {"a": 6.246}, "sites": [["Nb", "8c", 0.25, 0.25, 0.25], ["Mn", "4a", 0, 0, 0], ["Ru", "4b", 0.5, 0.5, 0.5]], "relaxed_in": "r²SCAN", "before_relaxation": {"source": "a calculated one from the Alexandria database", "space_group": "Fm-3m", "cell": {"a": 6.264}, "sites": [["Nb", "8c", 0.25, 0.25, 0.25], ["Mn", "4a", 0, 0, 0], ["Ru", "4b", 0.5, 0.5, 0.5]]}}, "notes_on_the_results": {"notes": ["The relaxed crystal is itself among the listed phases, one built by analogy with a form of Nb₂TcRu.", "In its magnetic order, a distortion strains the crystal by up to 0.7%, which is averaged out in the structure that is given."]}, "run_times": {"relaxation_and_ground_state": ["The learned potential PET-OMat, first guess at the structure, which DFT may not use (4 atoms): 7 s on 4 vCPUs (AMD EPYC).", "r²SCAN single point, 10 runs: from 5 s (4 atoms, 8×8×8 k-mesh, light settings) to 58 s (16 atoms, 128 k-points, spin-polarised, light settings) on 4 vCPUs (Intel Xeon), summing to 3.3 min.", "r²SCAN single point (8 atoms, 1,728 k-points, spin-polarised): 31 s on 16 vCPUs (Intel Xeon).", "r²SCAN relaxation, 3 runs (4 atoms): from 10 s (9×9×9 k-mesh, 5 steps) to 25 s (9×9×9 k-mesh, spin-polarised, 9 steps) on 4 vCPUs (Intel Xeon), summing to 51 s.", "r²SCAN relaxation, 4 runs (spin-polarised): from 10 s (4 atoms, 15×15×15 k-mesh, 5 steps) to 97 s (16 atoms, 144 k-points, 7 steps) on 16 vCPUs, summing to 3.6 min.", "r²SCAN single point, 3 runs (4 atoms, spin-polarised, light settings): from 9 s (8×8×8 k-mesh) to 11 s (432 k-points) on 4 vCPUs (Intel Xeon), summing to 31 s.", "r²SCAN single point with band energies (8 atoms, 1,728 k-points, bands at 186 k-points, spin-polarised): 21 s on 16 vCPUs (Intel Xeon).", "Together these used 90 vCPU-minutes."]}}